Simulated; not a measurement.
{"formula": "Zr6Fe2Cu", "space_group": "Immm", "property": "altermagnetism and spin splitting", "method": {"name": "r²SCAN", "program": "dft", "known_error": "Its classing of a given order agreed with a second analysis for all 137 antiferromagnets in our tests, so it is as sure as the calculated order and structure."}, "notes": ["These values belong to the calculated collinear order, which may well not be the real one, and another order would have others.", "The remaining notes are on the crystal's structure and ground state.", "r²SCAN puts the magnetic metals Cr, Fe and Co too low in energy beside many of their compounds, so one that has been made can seem unstable, most of all where that element is among its competing phases."], "caution": "The crystal's structure or ground state is in some doubt; see the notes after the results.", "structure": {"cell": {"a": 8.683, "b": 8.676, "c": 9.212}, "sites": [["Zr", "8l", 0, 0.3061, 0.2431], ["Zr", "8m", 0.1899, 0, 0.178], ["Zr", "8n", 0.2727, 0.3144, 0], ["Fe", "4g", 0, 0.1673, 0], ["Fe", "4i", 0, 0, 0.3862], ["Cu", "2b", 0, 0.5, 0.5], ["Cu", "2d", 0.5, 0, 0.5]], "relaxed_in": "r²SCAN", "starting_structure": "a calculated one from the Alexandria database"}, "values": {"is_altermagnet": false, "largest_spin_moment_within_a_sphere_μB": 0.89}, "ground_state": {"method": "r²SCAN", "program": "dft", "energy_above_hull_meV_per_atom": 140, "magnetic_order": "antiferromagnetic", "kind_of_order_is_decided_in_this_method": false}, "notes_on_the_results": {"notes": ["In the calculated order, spins are parallel out to 2.10 Å, and opposed in all of the Fe1–Fe1 pairs at 2.90 Å and in half of the Fe1–Fe2 pairs at 3.84 Å. An element's sites are numbered as they come in the structure. The real crystal's pattern can be another.", "It isn't an altermagnet, since a translation takes one spin's atoms to the other's, which makes the two spins' bands the same at every k-point. None of the orders that were searched is one.", "The remaining notes are on the crystal's structure and ground state.", "The magnetic order is undecided, since the lowest states are too close to rank with confidence. DFT often gives a metal weak moments that the real one lacks, so this one's may not be real."]}}